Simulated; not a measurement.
{"formula": "HgBe2Br6", "space_group": "C2/c", "property": "Bader charges", "method": {"name": "r²SCAN+rVV10, with Bader's analysis of the density", "program": "our DFT code", "known_error": "In our tests on over 100 crystals, our DFT code's and VASP's mean charges of an element differed by 0.01 e in the median, and by about 0.3 e at most, in perchlorates, where our DFT code's match a calculation with all the electrons."}, "notes": ["Sites are numbered by element in the order of the structure's list, and are given only where an element's atoms differ by 0.05 e or more.", "A Bader charge is not an oxidation state: in a salt it's usually smaller, and in an alloy it also counts how the atoms share the space.", "Our own script averages the atoms' charges, and gives any maximum of the density on a bond between two like atoms of a non-metal or metalloid to those atoms.", "The values leave out spin–orbit coupling.", "The remaining notes are on the crystal's structure and ground state.", "The gap of a halide in r²SCAN+rVV10 is typically 25 to 35% too narrow, by our tests.", "With spin–orbit coupling a gap in r²SCAN+rVV10 is usually too narrow, so it needn't be nearer the real one than the gap without."], "structure": {"cell": {"a": 13.405, "b": 12.75, "c": 6.24, "beta": 114.03}, "sites": [["Hg", "4e", 0, 0.2051, 0.25], ["Be", "8f", 0.2056, 0.4231, 0.2826], ["Br", "8f", 0.1201, 0.0808, 0.6169], ["Br", "8f", 0.1312, 0.2829, 0.0752], ["Br", "8f", 0.1472, 0.4331, 0.5627]], "relaxed_in": "r²SCAN+rVV10", "starting_structure": "a calculated one from the Alexandria database"}, "values": {"mean_charges_e": {"Hg": 0.74, "Be": 1.68, "Br": -0.68}, "charges_of_unlike_sites_e": {"Br1": -0.64, "Br2": -0.57, "Br3": -0.84}, "mean_basin_volumes_Å3": {"Hg": 23.8, "Be": 2.1, "Br": 35.9}}, "ground_state": {"method": "r²SCAN+rVV10", "program": "our DFT code", "energy_above_hull_meV_per_atom": 22, "magnetic_order": "none"}, "run_times": {"this_property": ["Our DFT code, r²SCAN+rVV10 single point with Bader charges (18 atoms, 81 k-points): 21 s on 16 vCPUs (Intel Xeon)."]}}